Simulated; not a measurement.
{"material": "amorphous SiO₂/largely crystalline HfO₂ with an oxide layer of Ho, at 3.6×10¹⁴ cations/cm²", "family": "thinner and thicker dipole layers between amorphous silica and largely crystalline hafnia", "design": {"dopant": "Ho", "codopant": null, "share": 50, "cations": 4}, "added_cations_1e14_per_cm2": {"Ho": 3.63}, "method": "Learned potentials made this structure. NEP89 quenched the two films, and PET-MAD relaxed them, and then, with every mass set to 25 u, melted the middle of the stack at 5000 K, held it at 3200 K for 4.5 ps, cooled it to 1400 K in 9 ps and then to 100 K, and relaxed it. r²SCAN in our DFT code at 500 eV (PAW, Γ point, dipole correction) then relaxed it for up to 12 steps, towards 0.12 eV/Å. Atoms tagged 0 stayed where the potentials put them, and those tagged 2 moved as one body. The undoped stacks' and crystalline oxides' values were calculated beforehand in our DFT code, with the same PAW files. A threshold shift is the vacuum step of a blank, which is the same stack with a layer of HfO₂, less this stack's. The learned potential is poor for open 4f shells, so it melted Y in place of Ho, and only the DFT relaxation tells the two apart. There Ho is trivalent, with its 4f electrons held in the core, so their levels are left out of the gap. The blank's layer has as many cations as this one. What HSE06 adds to the blank is taken from a blank with eight. No cell was tested for whether bonds still join the silica to the hafnia.", "check_against_measurements": "At this dose the method failed its check. With La, Al and Y, mean shifts from the blank were 0.165 V off, where predicting no shift gives 0.166, though the three came out in the measured order. From the stack with no layer, which wasn't the check's zero, they were 0.05 V off. The measured values were interpolated or scaled from other doses, and the other elements and quantities are unchecked at this one. No measured shift was compared for Ho.", "limits": "There is no silicon channel, gate metal or fixed charge, and the layer was put at the interface by hand. The potentials have no explicit long-range electrostatics. PET-MAD's energies favour large dipoles more than r²SCAN's do, so it probably exaggerates differences between layers. The slab's free faces can set its gap. The melt's height is fixed by an assumed volume for each oxide, which the added thickness mostly repeats.", "note": "This is one small glass. Its step scatters from glass to glass by 0.6 to 1.2 V, depending on the layer, so only the mean of many is a prediction. A state's shares are as our DFT code divides it among the atoms, and another division would give other shares.", "caution": "Some of these results are doubtful; see the notes after them.", "zero_of_the_shifts": "The blank only adds HfO₂ to HfO₂, which should shift nothing, yet its vacuum step lies 0.21 ± 0.05 V from that of the stack with no layer, for an unknown cause. So the zero of these shifts is unsure by about that much, and those from the blank were mostly more negative than the measured ones. This layer's mean shift is negative from the blank and positive from the stack with no layer, so the calculation doesn't show which way it moves a threshold.", "threshold_shift_of_all_cells_V": {"mean": -0.063, "standard_error": 0.062, "cells": 128, "mean_from_the_stack_with_no_layer": 0.15}, "r2SCAN": {"vacuum_step_hafnia_less_silica_eV": -1.441, "slab_gap_eV": 3.99, "highest_filled_state_shares": {"Si": 0.02, "O": 0.96, "Hf": 0.01, "Ho": 0.0}, "lowest_empty_state_shares": {"Si": 0.0, "O": 0.42, "Hf": 0.57, "Ho": 0.01}, "threshold_shift_V": 0.181, "largest_force_left_eV_per_angstrom": 0.111, "dopants": {"Ho": {"effective_coordination_number": 4.97, "oxygen_bond_angstrom": 2.209, "share_of_its_oxygens_on_Si": 0.29, "share_of_its_oxygens_on_Hf": 0.82}}, "Si_O_Si_bridges": 43, "oxygens_on_one_Si": 10, "O_O_bonds": 0}, "structure_from_the_learned_potentials": {"cell_angstrom": [10.5, 10.5, 28.0], "elements": "Si O Si O O O O O O Si O O O O Si Si O Si O Si O O O O Si O Si Si O O Si O O Si Si Si O O O Si O Si O O O Si Si Si Si O O O O O O O O O O O Si Si O O Si O O Si O O O O O O O Hf Hf O O Hf O O O Hf O O Hf O Hf O O Hf O Hf O O Hf Hf O O Hf O O Hf O O O O Hf Hf Hf O O O O O Hf O Hf O O O O O O O O Hf Hf O O O Hf Hf Hf O O O O O O Hf Hf O Ho O Ho O O Ho O O Ho O", "tags": "0001010000110101000111100111100111110110010100100001100100011101111000111121211111212121212121111122121121212222111221222221121112212212122212221111111111", "positions_angstrom": [[9.522, 5.212, 6.489], [1.116, 10.161, 7.699], [8.882, 2.516, 6.482], [2.098, 9.092, 11.41], [2.77, 6.05, 5.656], [8.156, 3.221, 12.353], [8.828, 3.955, 5.705], [6.67, 3.954, 9.055], [2.35, 8.626, 5.774], [1.227, 9.735, 6.11], [0.546, 7.637, 12.966], [9.587, 5.398, 12.746], [7.623, 1.512, 6.215], [4.28, 8.402, 10.054], [9.323, 7.994, 6.428], [3.362, 4.45, 9.224], [2.025, 3.406, 5.394], [4.542, 7.228, 8.939], [2.175, 1.933, 7.445], [4.092, 9.962, 13.525], [8.503, 1.238, 10.586], [0.81, 1.813, 9.622], [2.367, 2.054, 11.756], [5.944, 7.46, 8.121], [6.15, 8.318, 6.741], [4.337, 10.236, 11.92], [10.27, 6.396, 13.825], [9.881, 7.923, 9.552], [2.91, 0.22, 9.502], [8.635, 5.38, 7.856], [1.447, 2.0, 5.987], [6.408, 7.158, 11.799], [6.125, 2.216, 10.959], [7.62, 8.093, 11.373], [9.354, 4.133, 11.776], [1.405, 2.84, 10.754], [1.71, 0.561, 5.267], [4.239, 3.138, 9.504], [8.451, 8.675, 12.634], [3.375, 7.465, 6.225], [9.518, 6.581, 5.646], [7.512, 1.869, 11.708], [7.717, 8.217, 6.321], [4.266, 5.772, 9.639], [3.365, 7.484, 7.85], [2.111, 4.739, 6.37], [1.515, 7.586, 11.598], [8.258, 4.146, 8.832], [6.875, 0.624, 7.381], [3.033, 4.495, 7.666], [9.944, 7.774, 7.935], [7.214, 0.934, 12.95], [0.206, 3.23, 11.795], [5.924, 9.937, 6.833], [8.842, 2.826, 8.08], [9.815, 9.526, 9.898], [4.935, 7.755, 5.769], [0.576, 4.932, 6.868], [10.242, 9.147, 5.74], [0.69, 7.26, 10.237], [8.398, 10.312, 9.82], [5.761, 2.679, 9.467], [5.98, 1.523, 8.373], [8.589, 7.286, 10.296], [3.422, 9.678, 10.656], [9.018, 4.433, 10.23], [1.044, 2.848, 14.74], [1.67, 0.915, 8.597], [10.326, 1.927, 6.11], [8.086, 10.448, 8.226], [2.014, 4.195, 10.088], [2.626, 6.508, 11.931], [6.669, 1.117, 16.928], [8.576, 6.308, 19.029], [1.369, 4.613, 22.729], [9.572, 9.213, 14.141], [8.374, 6.058, 21.199], [1.375, 1.293, 19.039], [2.585, 5.892, 16.862], [10.257, 7.3, 18.73], [0.974, 9.087, 15.555], [0.465, 3.759, 17.643], [6.617, 2.222, 20.723], [9.978, 2.353, 18.576], [1.362, 2.169, 22.666], [8.26, 3.378, 18.402], [3.118, 3.465, 22.305], [9.632, 8.812, 17.624], [6.619, 3.472, 22.309], [4.737, 6.302, 19.099], [4.872, 9.863, 22.726], [3.253, 2.107, 18.414], [10.116, 7.465, 20.708], [1.134, 10.076, 17.255], [8.293, 0.861, 19.077], [6.709, 8.952, 17.661], [8.253, 10.203, 17.367], [1.49, 4.214, 16.077], [6.622, 10.192, 20.912], [8.375, 9.87, 22.723], [6.626, 2.361, 18.615], [3.122, 4.936, 20.913], [1.513, 8.596, 18.557], [4.887, 4.376, 16.032], [10.118, 10.191, 20.902], [5.924, 3.011, 15.026], [3.117, 2.215, 20.718], [0.948, 5.734, 14.729], [4.872, 0.806, 21.203], [10.122, 8.719, 22.291], [1.37, 0.803, 21.191], [10.111, 2.219, 20.712], [8.253, 10.282, 15.304], [4.072, 5.516, 14.556], [1.298, 6.09, 19.113], [8.37, 2.177, 22.675], [4.872, 6.054, 21.202], [6.195, 5.634, 16.586], [3.123, 8.717, 22.296], [6.632, 7.47, 20.717], [3.126, 7.463, 20.713], [3.124, 10.188, 20.905], [4.866, 4.615, 22.733], [3.118, 3.233, 16.662], [2.93, 0.559, 17.137], [1.371, 7.422, 22.661], [4.846, 0.924, 18.992], [1.407, 1.48, 13.418], [6.718, 1.237, 14.799], [8.382, 7.426, 22.674], [6.621, 4.943, 20.92], [10.418, 0.275, 13.284], [8.37, 0.81, 21.197], [1.371, 6.049, 21.195], [3.013, 7.063, 18.472], [4.865, 2.172, 22.679], [5.042, 3.406, 18.129], [4.877, 7.423, 22.672], [8.371, 4.62, 22.73], [10.121, 4.936, 20.909], [3.716, 8.248, 16.979], [6.627, 8.72, 22.302], [10.117, 3.466, 22.301], [1.373, 9.863, 22.716], [4.6, 6.506, 12.662], [3.991, 8.352, 13.773], [6.632, 6.838, 18.226], [7.207, 9.44, 10.496], [10.061, 0.905, 17.141], [2.564, 7.363, 15.2], [2.817, 0.28, 14.04], [5.218, 10.446, 14.691], [4.879, 10.041, 17.052], [9.333, 7.246, 14.786]]}, "structure_after_r2SCAN": {"cell_angstrom": [10.5, 10.5, 28.0], "elements": "Si O Si O O O O O O Si O O O O Si Si O Si O Si O O O O Si O Si Si O O Si O O Si Si Si O O O Si O Si O O O Si Si Si Si O O O O O O O O O O O Si Si O O Si O O Si O O O O O O O Hf Hf O O Hf O O O Hf O O Hf O Hf O O Hf O Hf O O Hf Hf O O Hf O O Hf O O O O Hf Hf Hf O O O O O Hf O Hf O O O O O O O O Hf Hf O O O Hf Hf Hf O O O O O O Hf Hf O Ho O Ho O O Ho O O Ho O", "tags": "0001010000110101000111100111100111110110010100100001100100011101111000111121211111212121212121111122121121212222111221222221121112212212122212221111111111", "positions_angstrom": [[9.522, 5.212, 6.489], [1.116, 10.161, 7.699], [8.882, 2.516, 6.482], [2.022, 9.0, 11.346], [2.77, 6.05, 5.656], [8.115, 3.143, 12.345], [8.828, 3.955, 5.705], [6.67, 3.954, 9.055], [2.35, 8.626, 5.774], [1.227, 9.735, 6.11], [0.483, 7.53, 12.952], [9.474, 5.339, 12.692], [7.623, 1.512, 6.215], [4.252, 8.395, 10.035], [9.323, 7.994, 6.428], [3.347, 4.445, 9.224], [2.025, 3.406, 5.394], [4.542, 7.228, 8.939], [2.175, 1.933, 7.445], [3.928, 9.811, 13.48], [8.46, 1.194, 10.581], [0.79, 1.807, 9.607], [2.338, 2.004, 11.753], [5.944, 7.46, 8.121], [6.15, 8.318, 6.741], [4.242, 10.168, 11.915], [10.148, 6.305, 13.786], [9.804, 7.869, 9.546], [2.886, 0.21, 9.509], [8.635, 5.38, 7.856], [1.447, 2.0, 5.987], [6.26, 7.116, 11.676], [6.082, 2.211, 10.951], [7.499, 8.026, 11.28], [9.307, 4.05, 11.76], [1.394, 2.814, 10.751], [1.71, 0.561, 5.267], [4.229, 3.136, 9.483], [8.349, 8.54, 12.551], [3.375, 7.465, 6.225], [9.518, 6.581, 5.646], [7.454, 1.804, 11.696], [7.717, 8.217, 6.321], [4.252, 5.768, 9.635], [3.365, 7.484, 7.85], [2.111, 4.739, 6.37], [1.436, 7.496, 11.571], [8.258, 4.146, 8.832], [6.875, 0.624, 7.381], [3.033, 4.495, 7.666], [9.944, 7.774, 7.935], [7.126, 0.84, 12.905], [0.174, 3.173, 11.785], [5.924, 9.937, 6.833], [8.842, 2.826, 8.08], [9.76, 9.461, 9.935], [4.935, 7.755, 5.769], [0.576, 4.932, 6.868], [10.242, 9.147, 5.74], [0.577, 7.154, 10.242], [8.36, 10.27, 9.817], [5.752, 2.682, 9.454], [5.98, 1.523, 8.373], [8.468, 7.229, 10.199], [3.355, 9.627, 10.634], [9.014, 4.394, 10.224], [0.855, 2.666, 14.664], [1.67, 0.915, 8.597], [10.326, 1.927, 6.11], [8.086, 10.448, 8.226], [2.007, 4.17, 10.095], [2.548, 6.416, 11.886], [6.45, 0.866, 16.825], [8.326, 6.047, 18.899], [1.127, 4.321, 22.589], [9.45, 9.102, 14.06], [8.132, 5.766, 21.059], [1.135, 0.989, 18.909], [2.456, 5.645, 16.731], [10.019, 7.01, 18.588], [0.805, 8.886, 15.457], [0.235, 3.506, 17.552], [6.375, 1.93, 20.583], [9.74, 2.077, 18.444], [1.12, 1.878, 22.526], [8.028, 3.093, 18.249], [2.876, 3.173, 22.165], [9.408, 8.566, 17.538], [6.377, 3.18, 22.17], [4.51, 6.046, 18.972], [4.63, 9.572, 22.586], [3.022, 1.852, 18.284], [9.874, 7.173, 20.568], [0.918, 9.833, 17.177], [8.063, 0.584, 18.953], [6.466, 8.711, 17.525], [8.028, 9.94, 17.243], [1.27, 4.013, 16.015], [6.38, 9.9, 20.772], [8.133, 9.578, 22.584], [6.39, 2.1, 18.494], [2.88, 4.644, 20.774], [1.276, 8.322, 18.455], [4.659, 4.196, 15.947], [9.876, 9.899, 20.762], [5.692, 2.814, 14.963], [2.875, 1.923, 20.578], [0.784, 5.587, 14.692], [4.63, 0.515, 21.064], [9.88, 8.427, 22.152], [1.128, 0.511, 21.051], [9.869, 1.927, 20.572], [8.075, 10.097, 15.201], [3.943, 5.396, 14.457], [1.074, 5.814, 18.963], [8.128, 1.885, 22.535], [4.63, 5.762, 21.062], [6.011, 5.381, 16.53], [2.881, 8.425, 22.156], [6.39, 7.178, 20.577], [2.883, 7.172, 20.573], [2.882, 9.896, 20.765], [4.624, 4.324, 22.594], [2.886, 3.009, 16.557], [2.71, 0.32, 17.014], [1.129, 7.13, 22.521], [4.61, 0.648, 18.853], [1.267, 1.343, 13.325], [6.542, 1.07, 14.736], [8.14, 7.134, 22.534], [6.379, 4.651, 20.78], [10.283, 0.141, 13.15], [8.128, 0.519, 21.057], [1.129, 5.758, 21.055], [2.792, 6.824, 18.349], [4.623, 1.88, 22.539], [4.799, 3.143, 18.038], [4.635, 7.131, 22.532], [8.129, 4.328, 22.59], [9.879, 4.645, 20.77], [3.5, 8.033, 16.871], [6.385, 8.428, 22.162], [9.875, 3.174, 22.161], [1.131, 9.572, 22.576], [4.513, 6.378, 12.596], [3.846, 8.196, 13.694], [6.395, 6.633, 18.138], [7.132, 9.412, 10.444], [9.84, 0.652, 17.01], [2.431, 7.153, 15.09], [2.634, 0.106, 13.981], [5.053, 10.272, 14.63], [4.665, 9.818, 16.919], [9.175, 7.137, 14.72]]}, "notes_on_the_results": {"known_limit": "Where our DFT code holds a lanthanide's 4f shell in the core, it uses pslibrary's PAW files with an added f projector. That projector was set by agreement with VASP, so a repeat in VASP isn't wholly independent. "}, "run_times": ["melt and quench of 2 cells with the learned potential PET-MAD, 64 runs (154 atoms): 1,901 to 5,498 s each on 4 vCPUs (AMD EPYC, Intel Xeon).", "r²SCAN relaxation in our DFT code, 128 runs (154 atoms): 103 to 530 s each on 16 vCPUs (AMD EPYC, Intel Xeon).", "HSE06 single point in our DFT code, 4 runs (154 atoms): 610 to 1,066 s each on 16 vCPUs (AMD EPYC, Intel Xeon)."]}